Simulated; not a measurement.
{"formula": "MgBeS2", "space_group": "I-42d", "property": "phonon spectrum", "method": {"name": "harmonic phonons by finite displacements in r²SCAN", "program": "The DFT code for the forces and phonopy 4.13 for the interpolation, with our own scripts for the force constants and sums", "known_error": "In our tests of r²SCAN on insulators without moments, the highest optical frequency at Γ, without any longitudinal shift, was typically 1.3% from the measured one (91 crystals) and the entropy at 298 K 1.2% (62), with nine in ten within about 6 and 4%, but one soft polar mode was 30% too low."}, "notes": ["The force constants are from frozen waves at 10 distinct wavevectors, on a superlattice that is at least 15 Å across.", "The LO–TO splitting is from Born charges and ε∞ found by perturbation theory with r²SCAN.", "The optical frequencies at Γ are without the shift of the longitudinal modes.", "The sums over the modes are given whether or not the crystal survives to each temperature, and leave out anharmonicity and thermal expansion.", "An instability between the calculated wavevectors could be missed, as could a weak one to a uniform strain.", "The Debye temperature is that of a Debye spectrum with the same mean frequency, and can lie far from the usual one, which rests on the sound waves.", "The dispersion's lines are in the reciprocal axes of the conventional cell, and run from Γ up to the wave that doubles the primitive cell. A point with * is interpolated, which is least sure for the lowest branches, and can make a real mode imaginary. At ζ = 0 the longitudinal modes have their shift for that direction.", "Wavevectors q are in the reciprocal axes of the conventional cell.", "The remaining notes are on the crystal's structure and ground state.", "The gap in r²SCAN is typically 20 to 30% too narrow, by our tests."], "values": {"has_imaginary_modes": false, "highest_frequency_cm-1": 590, "optical_frequencies_at_gamma_cm-1": [156, 156, 201, 203, 240, 240, 292, 301, 334, 348, 352, 352, 356, 356, 367, 465, 465, 477, 520, 520, 538], "highest_longitudinal_frequency_at_gamma_cm-1": 590, "frequencies_at_zone_boundary_cm-1": {"q = (1/2, 1/2, 0)": [104, 104, 118, 118, 148, 148, 206, 206, 265, 265, 328, 328, 345, 345, 359, 359, 368, 368, 479, 479, 517, 517, 541, 541], "q = (0, 0, 1)": [108, 108, 139, 139, 157, 157, 199, 199, 224, 224, 333, 333, 348, 348, 352, 352, 366, 366, 457, 457, 557, 557, 562, 562], "q = (1/2, 0, 1/2)": [109, 113, 137, 149, 167, 190, 221, 231, 238, 243, 268, 317, 328, 331, 365, 368, 379, 389, 463, 477, 518, 520, 524, 572]}, "dispersion_cm-1": {"(ζ, 0, 0)": {"ζ = 0": [0, 0, 0, 156, 156, 201, 203, 240, 245, 292, 301, 334, 348, 352, 354, 355, 367, 378, 465, 477, 477, 520, 538, 590], "ζ = 1/4*": [64, 66, 112, 154, 154, 196, 201, 234, 238, 276, 302, 321, 336, 342, 361, 368, 371, 383, 462, 477, 490, 523, 526, 586], "ζ = 1/2": [98, 122, 123, 147, 194, 199, 206, 217, 225, 258, 285, 302, 330, 331, 365, 373, 376, 390, 463, 474, 515, 519, 525, 578], "ζ = 3/4*": [105, 121, 132, 149, 157, 181, 194, 207, 240, 247, 294, 312, 339, 339, 356, 367, 370, 384, 459, 467, 542, 542, 544, 569], "ζ = 1": [108, 108, 139, 139, 157, 157, 199, 199, 224, 224, 333, 333, 348, 348, 352, 352, 366, 366, 457, 457, 557, 557, 562, 562]}, "(ζ, ζ, 0)": {"ζ = 0": [0, 0, 0, 156, 156, 201, 203, 240, 245, 292, 301, 334, 348, 352, 354, 355, 367, 378, 465, 477, 477, 520, 538, 590], "ζ = 1/8*": [40, 52, 82, 150, 163, 197, 199, 235, 243, 284, 304, 328, 341, 350, 355, 356, 371, 384, 467, 475, 482, 521, 532, 586], "ζ = 1/4": [78, 101, 125, 147, 159, 187, 194, 205, 245, 282, 312, 316, 337, 346, 356, 360, 374, 387, 472, 476, 492, 520, 526, 575], "ζ = 3/8*": [106, 108, 127, 130, 148, 164, 183, 224, 235, 291, 310, 326, 340, 346, 357, 364, 368, 379, 475, 480, 506, 519, 531, 558], "ζ = 1/2": [104, 104, 118, 118, 148, 148, 206, 206, 265, 265, 328, 328, 345, 345, 359, 359, 368, 368, 479, 479, 517, 517, 541, 541]}, "(0, 0, ζ)": {"ζ = 0": [0, 0, 0, 156, 156, 203, 209, 240, 240, 292, 301, 334, 352, 352, 355, 355, 366, 367, 465, 465, 520, 520, 538, 572], "ζ = 1/4*": [39, 39, 52, 153, 153, 197, 204, 235, 235, 294, 306, 326, 349, 349, 359, 359, 364, 368, 463, 463, 526, 526, 540, 571], "ζ = 1/2": [75, 75, 101, 145, 145, 184, 197, 222, 222, 289, 317, 318, 348, 348, 360, 363, 363, 365, 461, 461, 541, 541, 544, 568], "ζ = 3/4*": [100, 100, 138, 138, 139, 169, 199, 207, 207, 260, 325, 329, 348, 348, 353, 359, 365, 365, 458, 458, 551, 556, 556, 564], "ζ = 1": [108, 108, 139, 139, 157, 157, 199, 199, 224, 224, 333, 333, 348, 348, 352, 352, 366, 366, 457, 457, 557, 557, 562, 562]}}, "density_of_states": {"bin_width_cm-1": 40, "percent_of_modes": [0, 1, 7, 10, 9, 8, 5, 9, 13, 13, 0, 8, 4, 10, 3]}, "mean_frequency_cm-1": 316, "mean_frequency_by_element_cm-1": {"Mg": 267, "Be": 468, "S": 264}, "debye_temperature_of_the_mean_frequency_K": 606, "widest_gap_cm-1": 67, "branch_groups": [{"branches": 18, "range_cm-1": [0, 390], "kinetic_energy_percent": {"S": 62, "Mg": 33}}, {"branches": 6, "range_cm-1": [457, 590], "kinetic_energy_percent": {"Be": 84, "S": 14}}], "zero_point_energy_meV_per_atom": 58.8, "vibrational_free_energy_meV_per_atom": {"50 K": 59, "100 K": 57, "200 K": 48, "298 K": 31, "600 K": -58, "1000 K": -234}, "vibrational_entropy_J_per_K_mol_atoms": {"50 K": 1.0, "100 K": 4.4, "200 K": 12.9, "298 K": 20.2, "600 K": 35.7, "1000 K": 48.0}, "isochoric_heat_capacity_J_per_K_mol_atoms": {"50 K": 2.5, "100 K": 8.1, "200 K": 16.4, "298 K": 20.2, "600 K": 23.6, "1000 K": 24.4}, "isochoric_specific_heat_at_298_K_J_per_g_K": 0.829, "mean_on_site_force_constant_N_per_m": {"Mg": 120, "Be": 124, "S": 156}, "rms_displacement_along_one_axis_at_298_K_Å": {"Mg": 0.101, "Be": 0.097, "S": 0.088}, "rms_displacement_along_one_axis_at_0_K_Å": {"Mg": 0.058, "Be": 0.069, "S": 0.05}, "rms_displacement_by_axis_at_298_K_Å": {"Mg": {"c": 0.109, "perpendicular to c": 0.096}, "Be": {"c": 0.098, "perpendicular to c": 0.096}, "S": {"c": 0.092, "perpendicular to c": 0.085}}}, "structure": {"cell": {"a": 5.361, "c": 10.105}, "sites": [["Mg", "4a", 0, 0, 0], ["Be", "4b", 0, 0, 0.5], ["S", "8d", 0.2986, 0.25, 0.125]], "relaxed_in": "r²SCAN", "starting_structure": "a calculated one from the Alexandria database"}, "ground_state": {"method": "r²SCAN", "program": "dft", "energy_above_hull_meV_per_atom": 63, "magnetic_order": "none"}, "notes_on_the_results": {"notes": ["The zone's boundary is listed only where a wave doubles the cell. The softest mode there has 56% of its kinetic energy on S and 42% on Mg. Mg moves furthest."]}, "run_times": {"this_property": ["r²SCAN single point, 31 runs: from 9 s (8 atoms, 128 k-points) to 26 s (16 atoms, 64 k-points) on 4 vCPUs (AMD EPYC), summing to 9.9 min.", "r²SCAN single point, 38 runs (32 atoms, 32 k-points): 10 to 18 s each on 16 vCPUs (AMD EPYC), summing to 9.2 min.", "r²SCAN DFPT permittivity and Born charges with their ground state (8 atoms, 75 k-points, further k-points of its own for the field's response): 11 s on 4 vCPUs (AMD EPYC).", "phonopy, phonon spectrum and thermal properties from given force constants (8 atoms): 3 s on 4 vCPUs (AMD EPYC).", "phonopy, phonon density of states from given force constants (8 atoms): 3 s on 4 vCPUs (AMD EPYC).", "phonopy, phonon dispersion from given force constants (8 atoms): 2 s on 4 vCPUs (AMD EPYC).", "Together these used 3.1 vCPU-hours."]}}